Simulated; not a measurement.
{"formula": "Ti3Te2", "space_group": "I4/mmm", "property": "relaxed structure and formation energy", "method": {"name": "r²SCAN+rVV10", "program": "dft", "known_error": "On layered crystals in our tests, it missed measured formation enthalpies by 0.08 eV per atom and volumes by 1.9% on average. Its competing phases and elements may have used one too. Put on one zero, their energies agreed within 0.13 meV per atom in nine of ten, but about one magnetic run in fifty ended in another state."}, "notes": ["A learned potential took the relaxation's first steps, and DFT finished it. No distortion of lower symmetry was looked for, except any that an order of spins or orbitals brings, so the crystal may be unstable against one.", "The values with spin–orbit coupling rest on a further run, with no atom moved and the spins started along c. All the others leave it out.", "The hull is built from a list of measured and predicted phases of these elements, in the same method. Most of those were relaxed by a learned potential and then loosely by DFT, which in a few left the potential's cell as it was.", "In our tests the cohesive energies of 22 transition metals missed by 0.4 eV per atom on average, and a compound carries its elements' errors in proportion.", "The states at the Fermi level are averaged over about 0.1 eV.", "A label such as Ti1 counts that element's sites, in the structure's order.", "The formation energy is relative to ω-Ti (lower in r²SCAN+rVV10 than its usual form) and trigonal Te.", "Our list of phases has no other structure of this formula, so none was compared."], "caution": "Some of these results are doubtful; see the notes after them.", "values": {"formation_energy_eV_per_atom": -0.642, "energy_above_hull_meV_per_atom": 75, "cohesive_energy_eV_per_atom": 4.59, "band_gap_eV": 0.0, "states_at_fermi_level_per_eV_per_atom": 0.68, "unenhanced_sommerfeld_coefficient_mJ_per_K2_per_mol_of_atoms": 1.61, "density_g_per_cm3": 6.01, "volume_Å3_per_atom": 22.05, "magnetic_order": "antiferromagnetic", "kind_of_order_is_decided_in_this_method": true, "net_moment_μB_per_formula_unit": 0.0, "formation_energy_with_spin_orbit_eV_per_atom": -0.636, "band_gap_with_spin_orbit_eV": 0.0, "states_at_fermi_level_with_spin_orbit_per_eV_per_atom": 0.68, "dimensions_of_bonding": 2, "is_polar": false, "nearest_neighbours_Å": {"Ti–Te": 2.81}, "neighbours": {"Ti1": "2 Te at 2.84 Å and 8 Ti at 2.92 Å", "Ti2": "4 Te at 2.81 Å and 5 Ti (4 at 2.92 and 1 at 3.05 Å)", "Te": "5 Ti (4 at 2.81 and 1 at 2.84 Å)"}, "lowest_mixture_of_other_formulas": [{"formula": "Ti5Te4", "space_group": "I4/m", "share_of_atoms": 0.9, "formation_energy_eV_per_atom": -0.797, "structure_is_from": "the Materials Project"}, {"formula": "Ti", "share_of_atoms": 0.1}], "energy_above_that_mixture_meV_per_atom": 75}, "structure": {"cell": {"a": 3.524, "c": 17.754}, "sites": [["Ti", "2a", 0, 0, 0], ["Ti", "4e", 0, 0, 0.4141], ["Te", "4e", 0, 0, 0.1597]], "relaxed_in": "r²SCAN+rVV10", "before_relaxation": {"source": "a calculated one from the Alexandria database", "space_group": "I4/mmm", "cell": {"a": 3.529, "c": 18.253}, "sites": [["Ti", "2a", 0, 0, 0], ["Ti", "4e", 0, 0, 0.4165], ["Te", "4e", 0, 0, 0.1562]]}}, "notes_on_the_results": {"notes": ["Through its 2 Te, Ti1 shares corners with 8 Ti (Ti–Te–Ti 62°). Through its 4 Te, Ti2 shares edges with 4 Ti, and corners with 8 Ti (Ti–Te–Ti 62 to 125°).", "The strongest bonds, judged by their lengths, form layers, and the shortest contact between those is Te–Te at 4.06 Å.", "Only some starts reach its moments, and DFT often gives such a metal moments that the real one lacks, so this one's may not be real."]}, "run_times": {"relaxation_and_ground_state": ["The learned potential PET-MAD, first guess at the structure, which DFT may not use (5 atoms): 16 s on 4 vCPUs (Intel Xeon).", "r²SCAN+rVV10 single point, 12 runs: from 7 s (5 atoms, 100 k-points, spin-polarised) to 22 s (10 atoms, 144 k-points, spin-polarised, light settings) on 4 vCPUs (AMD EPYC), summing to 2.2 min.", "r²SCAN+rVV10 single point (10 atoms, 196 k-points, spin-polarised, light settings): 12 s on 16 vCPUs (AMD EPYC).", "r²SCAN+rVV10 relaxation, 6 runs (spin-polarised): from 15 s (5 atoms, 324 k-points, 8 steps) to 26 s (5 atoms, 800 k-points, 5 steps) on 16 vCPUs, summing to 2.0 min.", "r²SCAN+rVV10 relaxation, 2 runs (5 atoms): 49 s (800 k-points, 6 steps) and 2.1 min (324 k-points, spin-polarised, 8 steps) on 4 vCPUs (AMD EPYC).", "r²SCAN+rVV10 single point with band energies (10 atoms, 400 k-points, bands at 202 k-points, spin-polarised): 30 s on 16 vCPUs (AMD EPYC).", "r²SCAN+rVV10 single point with density of states (10 atoms, 100 k-points, 800-point k-mesh for the density of states, spin-polarised): 21 s on 16 vCPUs (AMD EPYC).", "r²SCAN+rVV10+SOC single point with density of states (10 atoms, 100 k-points, 800-point k-mesh for the density of states): 4.1 min on 16 vCPUs (AMD EPYC).", "Together these used 2.3 vCPU-hours."]}}